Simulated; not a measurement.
{"formula": "Sr2PtAl3", "space_group": "P6_3/mmc", "property": "relaxed structure and formation energy", "method": {"name": "r²SCAN", "program": "dft", "known_error": "On alloys and other crystals with few anions or none in our tests, it missed measured formation enthalpies by 0.05 eV per atom and volumes by 1.5% on average. Its competing phases and elements may have used any of our builds. Put on one zero, their energies agreed within 0.13 meV per atom in nine of ten, but about one magnetic run in fifty ended in another state."}, "notes": ["A learned potential took the relaxation's first steps, and DFT finished it. No distortion of lower symmetry was looked for, except any that an order of spins or orbitals brings, so the crystal may be unstable against one.", "The values with spin–orbit coupling rest on a further run, with no atom moved. All the others leave it out.", "The hull is built from a list of measured and predicted phases of these elements, in the same method. Most of those were relaxed by a learned potential and then loosely by DFT, which in a few left the potential's cell as it was.", "In our tests the cohesive energies of 22 transition metals missed by 0.4 eV per atom on average, and a compound carries its elements' errors in proportion.", "The states at the Fermi level are averaged over about 0.1 eV.", "The formation energy is relative to fcc Sr (ferromagnetic in r²SCAN, unlike the real metal; the moments lower that metal by about 8 meV per Sr atom), fcc Pt and fcc Al.", "Our list of phases has no other structure of this formula, so none was compared."], "values": {"formation_energy_eV_per_atom": -0.611, "energy_above_hull_meV_per_atom": 67, "cohesive_energy_eV_per_atom": 3.95, "band_gap_eV": 0.0, "states_at_fermi_level_per_eV_per_atom": 0.3, "unenhanced_sommerfeld_coefficient_mJ_per_K2_per_mol_of_atoms": 0.71, "density_g_per_cm3": 5.66, "volume_Å3_per_atom": 22.08, "magnetic_order": "none", "formation_energy_with_spin_orbit_eV_per_atom": -0.607, "band_gap_with_spin_orbit_eV": 0.0, "states_at_fermi_level_with_spin_orbit_per_eV_per_atom": 0.31, "dimensions_of_bonding": 3, "is_polar": false, "nearest_neighbours_Å": {"Pt–Al": 2.71, "Sr–Al": 3.23}, "neighbours": {"Sr": "9 Al (3 at 3.23 and 6 at 3.43 Å), 3 Pt at 3.43 Å and 4 Sr (1 at 3.49 and 3 at 3.52 Å)", "Pt": "6 Al at 2.71 Å and 6 Sr at 3.43 Å [icosahedron]", "Al": "2 Pt at 2.71 Å, 4 Al (2 at 2.72 and 2 at 3.17 Å) and 6 Sr (2 at 3.23 and 4 at 3.43 Å) [icosahedron]"}, "lowest_mixture_of_other_formulas": [{"formula": "SrPtAl2", "space_group": "Cmcm", "share_of_atoms": 0.667, "formation_energy_eV_per_atom": -0.888, "structure_is_by_analogy": true}, {"formula": "Sr8Al7", "space_group": "P2_13", "share_of_atoms": 0.208, "formation_energy_eV_per_atom": -0.244, "structure_is_from": "the Materials Project"}, {"formula": "Sr4Al5", "space_group": "P6_3/mmc", "share_of_atoms": 0.125, "formation_energy_eV_per_atom": -0.282, "structure_is_by_analogy": true}], "energy_above_that_mixture_meV_per_atom": 67}, "structure": {"cell": {"a": 5.892, "c": 8.813}, "sites": [["Sr", "4f", "1/3", "2/3", 0.0519], ["Pt", "2a", 0, 0, 0], ["Al", "6h", 0.8459, 0.6918, 0.25]], "relaxed_in": "r²SCAN", "before_relaxation": {"source": "a calculated one from the Alexandria database", "space_group": "P6_3/mmc", "cell": {"a": 5.9, "c": 8.877}, "sites": [["Sr", "4f", "1/3", "2/3", 0.053], ["Pt", "2a", 0, 0, 0], ["Al", "6h", 0.8446, 0.6892, 0.25]]}}, "notes_on_the_results": {"notes": ["No moments survive from a start with parallel spins."]}, "run_times": {"relaxation_and_ground_state": ["The learned potential PET-MAD, first guess at the structure, which DFT may not use (12 atoms): 10 s on 4 vCPUs (AMD EPYC).", "r²SCAN single point, 4 runs (12 atoms): from 7 s (144 k-points, light settings) to 16 s (486 k-points) on 4 vCPUs (AMD EPYC), summing to 45 s.", "r²SCAN relaxation (12 atoms, 245 k-points, 5 steps): 8 s on 16 vCPUs (AMD EPYC).", "r²SCAN single point with band energies (12 atoms, 245 k-points, bands at 100 k-points): 8 s on 16 vCPUs (AMD EPYC).", "r²SCAN single point with density of states (12 atoms, 100 k-points, 800-point k-mesh for the density of states): 18 s on 4 vCPUs (AMD EPYC).", "r²SCAN+SOC single point with density of states (12 atoms, 100 k-points, 800-point k-mesh for the density of states): 16 s on 16 vCPUs (AMD EPYC).", "Together these used 13 vCPU-minutes."]}}